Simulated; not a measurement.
{"formula": "CeCo3B2", "space_group": "P6/mmm", "property": "relaxed structure and ground state", "method": {"name": "r²SCAN0", "program": "dft", "in_general": "The crystal is relaxed with density functional theory in a plane-wave PAW code, using r²SCAN0, a hybrid of r²SCAN with a quarter of exact exchange, with spin. DFT starts from a learned potential's guess (PET-MAD or PET-OMat) where that lies near the starting structure, and from the starting structure too where the guess goes far. A few collinear magnetic orders are tried wherever a moment survives, and the relaxation keeps the starting symmetry unless such an order lowers it. All this is at 0 K, for perfectly ordered crystals, without zero-point energy, spin–orbit coupling, a Hubbard U or long-range dispersion forces. Here r²SCAN relaxes each crystal first and searches its magnetic orders. r²SCAN0 then relaxes it again on a coarser k-mesh, and its energy is corrected to the usual mesh by the change that r²SCAN shows between the two. In HSE06, where we tested it, that leaves an error of about 2 meV per atom in an insulator, and up to 20 in a metal. Where both functionals give a crystal no moments and a gap of over 0.15 eV, and r²SCAN shows that the coarser mesh displaces its structure, that is corrected in the same way.", "caveats": ["Elemental Ce has several states of the f electrons in r²SCAN0, and we haven't checked that the lowest is found. So a formation energy is less sure than usual.", "In a magnetic alloy or element, r²SCAN0 has several states of the d orbitals, and one of lower symmetry may lie below this one. In our tests in HSE06 one did in four of eight such metals, by 0.04 to 0.21 eV per atom.", "The hcp Co that was compared keeps the crystal's symmetry. In our tests in HSE06, a state of its d orbitals with lower symmetry lay up to 0.11 eV per atom below that, though still above fcc Co."]}, "notes": ["Ce's 4f electrons are in the valence. Functionals often place such levels poorly, and we haven't tested r²SCAN0 on them.", "In a magnetic alloy or element, r²SCAN0 has several states of the d orbitals, and one of lower symmetry may lie below this one. In our tests in HSE06 one did in four of eight such metals, by 0.04 to 0.21 eV per atom.", "r²SCAN0 began from r²SCAN's result, and ran on a coarser k-mesh. Its energy is corrected to the usual mesh by the change that r²SCAN shows between the two, which in a metal leaves it uncertain by 5 to 20 meV per atom.", "The hcp Co that was compared keeps the crystal's symmetry. In our tests in HSE06, a state of its d orbitals with lower symmetry lay up to 0.11 eV per atom below that, though still above fcc Co.", "Elemental Ce has several states of the f electrons in r²SCAN0, and we haven't checked that the lowest is found. So a formation energy is less sure than usual."], "values": {"volume_Å3_per_atom": 12.01, "density_g_per_cm3": 7.8, "formation_energy_eV_per_atom": -0.264, "band_gap_eV": 0.0, "magnetic_order": "ferrimagnetic", "net_spin_moment_μB_per_formula_unit": 0.14, "largest_atomic_spin_moment_μB": 1.7}, "structure": {"cell": {"a": 5.313, "c": 2.948}, "sites": [["Ce", "1a", 0, 0, 0], ["Co", "3g", 0.5, 0, 0.5], ["B", "2c", "1/3", "2/3", 0]], "relaxed_in": "r²SCAN0", "starting_structure": "a measured one from the Crystallography Open Database", "before_relaxation": {"space_group": "P6/mmm", "cell": {"a": 5.061, "c": 3.038}, "sites": [["Ce", "1a", 0, 0, 0], ["Co", "3g", 0.5, 0, 0.5], ["B", "2c", "1/3", "2/3", 0]]}}, "measured": ["Measured at an unlisted temperature: a = 5.061 Å and c = 3.038 Å (Monatshefte für Chemie 104, 1623, 1973; COD 1510931). The relaxed volume is 6.9% larger."], "notes_on_the_results": {"notes": ["Relaxed CeCo₃B₂: space group P6/mmm, 6 atoms in the primitive cell, 12.01 Å³ per atom, 7.80 g/cm³", "Neighbours: Ce has 2 Ce at 2.95 Å, 12 Co at 3.04 Å and 6 B at 3.07 Å. Co has 4 B at 2.13 Å, 6 Co (4 at 2.66 and 2 at 2.95 Å) and 4 Ce at 3.04 Å. B has 6 Co at 2.13 Å and 3 Ce at 3.07 Å [BCo₆Ce₃ tricapped trigonal prism].", "Formation energy: −0.264 eV per atom, from distorted fcc Ce (space group I4/mmm, ferromagnetic in the lowest state that our search found in r²SCAN0), hcp Co (space group P6_3/mmc, antiferromagnetic in the lowest state that our search found in r²SCAN0, unlike the real metal) and α-rhombohedral B (space group R-3m).", "Magnetism: ferrimagnetic, with a net moment of 0.14 μB per formula unit (μ₀M = 0.022 T). Co spins are opposed in 2/3 of the Co–Co pairs at 2.66 Å and in none at 2.95 Å. The moments within atomic spheres, whose radii are about 0.4 of each atom's shortest bond and so grow with it, are Ce −1.07; Co 1.66 and −1.70; B −0.05 μB. This order is the lowest that a search in r²SCAN found from 13 collinear starts. In r²SCAN itself, the best order with opposed spins lies 24 meV per Ce or Co atom below parallel spins.", "This state strains the crystal by up to 0.2% and shifts atoms by up to 0.01 Å, which is averaged out in the structure above.", "r²SCAN had relaxed the crystal to 10.98 Å³ per atom.", "Band gap (r²SCAN0): none, so it is a metal."]}, "run_times": {"this_calculation": ["r²SCAN single point, 18 runs: from 10 s (6 atoms, 588 k-points, spin-polarised, light settings) to 2.5 min (12 atoms, 288 k-points, spin-polarised, light settings) on 4 vCPUs, summing to 13 min.", "r²SCAN single point, 4 runs (spin-polarised): from 62 s (6 atoms, 1,248 k-points) to 1.7 min (12 atoms, 850 k-points) on 16 vCPUs (Intel Xeon), summing to 5.5 min.", "r²SCAN relaxation (6 atoms, 768 k-points, 6 steps): 47 s on 4 vCPUs (Intel Xeon).", "r²SCAN relaxation, 2 runs (spin-polarised): 88 s (6 atoms, 832 k-points, 8 steps) and 1.8 min (12 atoms, 270 k-points, 7 steps) on 16 vCPUs.", "r²SCAN0 single point, 5 runs (6 atoms, 225 k-points): from 55 s to 9.4 min (spin-polarised) on 16 vCPUs, summing to 29 min.", "PBEsol+U single point, 5 runs (6 atoms, 45 k-points, spin-polarised): 3 to 12 s each on 4 vCPUs (AMD EPYC), summing to 33 s.", "PBEsol+U search for the lowest filling of the orbitals, 2 runs (6 atoms, 45 k-points, spin-polarised, light settings): 11 to 13 s each on 4 vCPUs.", "r²SCAN0 relaxation (6 atoms, 225 k-points, spin-polarised, 7 steps): 46 min on 16 vCPUs (Intel Xeon).", "Together these used 23 vCPU-hours."]}}